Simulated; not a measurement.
{"formula": "AgBiPtTe3", "space_group": "Pnma", "property": "Bader charges", "method": {"name": "r²SCAN+rVV10, with Bader's analysis of the density", "program": "our DFT code", "known_error": "In our tests on over 100 crystals, our DFT code's and VASP's mean charges of an element differed by 0.01 e in the median, and by about 0.3 e at most, in perchlorates, where our DFT code's match a calculation with all the electrons."}, "notes": ["Sites are numbered by element in the order of the structure's list, and are given only where an element's atoms differ by 0.05 e or more.", "A Bader charge is not an oxidation state: in a salt it's usually smaller, and in an alloy it also counts how the atoms share the space.", "Our own script averages the atoms' charges, and gives any maximum of the density on a bond between two like atoms of a non-metal or metalloid to those atoms.", "Electrons between the atoms, as in an electride, count as an atom's unless the density has a maximum there.", "The values leave out spin–orbit coupling.", "The remaining notes are on the crystal's structure and ground state.", "r²SCAN+rVV10 puts Cu's and Ag's filled d levels too high, so such a compound's gap is typically 0.6 to 1.1 eV too narrow, and can close."], "structure": {"cell": {"a": 14.6, "b": 8.438, "c": 5.303}, "sites": [["Ag", "4c", 0.2336, 0.25, 0.4868], ["Bi", "4c", 0.4184, 0.25, 0.171], ["Pt", "4a", 0, 0, 0], ["Te", "4c", 0.0601, 0.25, 0.7491], ["Te", "8d", 0.1563, 0.5194, 0.2479]], "relaxed_in": "r²SCAN+rVV10", "starting_structure": "a calculated one from the Open Quantum Materials Database"}, "values": {"mean_charges_e": {"Ag": 0.11, "Bi": 0.71, "Pt": -0.57, "Te": -0.09}, "charges_of_unlike_sites_e": {"Te1": 0.05, "Te2": -0.15}, "mean_basin_volumes_Å3": {"Ag": 21.0, "Bi": 26.7, "Pt": 22.7, "Te": 31.0}}, "ground_state": {"method": "r²SCAN+rVV10", "program": "our DFT code", "energy_above_hull_meV_per_atom": 65, "magnetic_order": "none"}, "notes_on_the_results": {"notes": ["The remaining notes are on the crystal's structure and ground state.", "The crystal's relaxation began in space group P2_12_12_1 with 24 atoms in the primitive cell, and ended within 0.03 Å of the higher symmetry of space group Pnma.", "Spin–orbit coupling takes the ground state's density of states at the Fermi level from 0.18 to 0.22 per eV per atom."]}, "run_times": {"this_property": ["Our DFT code, r²SCAN+rVV10 single point with Bader charges (24 atoms, 144 k-points): 2.4 min on 16 vCPUs (Intel Xeon)."]}}